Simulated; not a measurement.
{"formula": "TaMoPt2", "space_group": "I4/mmm", "property": "magnetic ground state among collinear orders", "method": {"name": "r²SCAN", "program": "dft", "known_error": "On metals with no moment on V to Ni or in an f shell in our tests, it told rightly whether a magnet has a net moment or is an antiferromagnet in 4 of 7, gave moments to 7 of 18 that have no magnetic order, and made weak magnets' moments several times too large. Its competing phases and elements may have used any of our builds. Put on one zero, their energies agreed within 0.13 meV per atom in nine of ten, but about one magnetic run in fifty ended in another state."}, "notes": ["The moments are spins alone, and a site's is that within a sphere whose radius is about 0.4 of its atom's shortest bond.", "The values with spin–orbit coupling rest on a further run, with no atom moved and the spins started along c. All the others leave it out.", "The polarisation is averaged over about 0.1 eV."], "caution": "Some of these results are doubtful; see the notes after them.", "values": {"magnetic_order": "ferromagnetic", "kind_of_order_is_decided_in_this_method": false, "net_moment_μB_per_formula_unit": 0.4, "magnetisation_T": 0.075, "site_moments_μB": {"Mo": 0.31, "Pt": 0.03}, "spin_polarisation_at_fermi_level_percent": 18, "with_spin_orbit": {"sizes_of_spin_moments_μB": {"Mo": 0.35}, "net_spin_moment_μB_per_formula_unit": 0.46}, "without_it_on_the_same_k_points": {"sizes_of_spin_moments_μB": {"Mo": 0.35}, "net_spin_moment_μB_per_formula_unit": 0.45}, "list_of_orders": [{"order": "parallel spins", "energy_meV_per_magnetic_atom": 0}, {"order": "spins opposed in all of the Mo–Mo pairs at 3.90 Å and half at 4.95 Å", "energy_meV_per_magnetic_atom": 5.4}, {"order": "spins opposed in none of the Mo–Mo pairs at 3.90 Å and all at 4.95 Å", "energy_meV_per_magnetic_atom": 6.1}, {"order": "spins opposed in half of the Mo–Mo pairs at 3.90 Å and half at 4.95 Å (0.2 μB on Mo)", "energy_meV_per_magnetic_atom": 7.0}]}, "structure": {"cell": {"a": 3.898, "c": 8.228}, "sites": [["Ta", "2a", 0, 0, 0], ["Mo", "2b", 0, 0, 0.5], ["Pt", "4d", 0, 0.5, 0.25]], "relaxed_in": "r²SCAN", "starting_structure": "a calculated one from the Alexandria database"}, "ground_state": {"method": "r²SCAN", "program": "dft", "energy_above_hull_meV_per_atom": 77}, "notes_on_the_results": {"notes": ["By their coarse meshes of k-points, the list's energies can be several meV off.", "The magnetic order is undecided, since the lowest states are too close to rank with confidence. One of them has opposed spins and no net moment, and the values are for another. DFT often gives a metal weak moments that the real one lacks, so this one's may not be real.", "This is the lowest state found from five collinear starts. The list's distances and energies, per Mo, are from rougher runs with fewer k-points, on the structure relaxed from parallel spins. With the two compared states relaxed and with the full k-points, the best other state lies 3.7 meV per Mo higher. The list leaves out the state without moments, which lies at +9.6."]}}